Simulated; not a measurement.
{"formula": "LiSr4Si4N8F", "space_group": "P4nc", "property": "dielectric response", "method": {"name": "r²SCAN perturbation theory, at 0 K", "program": "dft", "known_error": "In our tests against measurements, in r²SCAN, electronic permittivities of main-group and closed-shell compounds were typically 4% too high (65 crystals), and static ones under 20 were 4% off (85, mostly measured at room temperature)."}, "notes": ["The indices and the reflectance, at normal incidence, hold well below the gap and above the vibrations, and the polarisability is by Clausius and Mossotti's relation. A single permittivity is a mean over directions, and the single index and the reflectance follow from the mean electronic permittivity. The principal indices are listed lowest first, and the birefringence is their spread.", "Tensors have x along a and y in the plane of a and b, and a Born tensor is that of the atom at its site's listed position, with a row for each direction of the field. An element's sites are numbered in the structure's order.", "The listed frequencies are harmonic, at Γ and transverse, with each degenerate set given once. Stability away from Γ wasn't calculated.", "The static permittivity is for a cell that keeps its shape, so it leaves out any part from a piezoelectric strain.", "The remaining notes are on the crystal's structure and ground state.", "The gap in r²SCAN is typically 20 to 30% too narrow, by our tests."], "structure": {"cell": {"a": 9.319, "c": 5.5}, "sites": [["Li", "2a", 0, 0, -0.0009], ["Sr", "8c", 0.0561, 0.2667, 0.4102], ["Si", "8c", 0.1196, 0.7702, 0.9077], ["N", "8c", 0.0644, 0.2085, 0.9142], ["N", "8c", 0.1729, 0.675, 0.6568], ["F", "2a", 0, 0, 0.371]], "relaxed_in": "r²SCAN", "starting_structure": "a calculated one from the Materials Cloud three-dimensional crystals database, as copied in the data set Massive Atomic Diversity"}, "values": {"static_permittivity": 12.0, "electronic_permittivity": 4.21, "ionic_permittivity": 7.78, "refractive_index": 2.05, "principal_refractive_indices": [2.049, 2.049, 2.061], "birefringence": 0.012, "reflectance_below_the_gap": 0.119, "electronic_polarisability_Å3_per_formula_unit": 29.5, "static_permittivity_tensor": [[10.9, 0, 0], [0, 10.9, 0], [0, 0, 14.2]], "electronic_permittivity_tensor": [[4.2, 0, 0], [0, 4.2, 0], [0, 0, 4.25]], "born_charges_e": [{"site": "Li", "mean": 0.89, "tensor": [[1.01, 0.01, 0], [-0.01, 1.01, 0], [0, 0, 0.66]]}, {"site": "Sr", "mean": 2.45, "tensor": [[2.8, -0.02, 0], [-0.04, 1.91, 0.03], [0, 0.03, 2.65]]}, {"site": "Si", "mean": 3.33, "tensor": [[3.45, -0.24, -0.02], [-0.11, 3.28, 0.05], [0, 0.02, 3.26]]}, {"site": "N1", "mean": -2.76, "tensor": [[-3.94, 0.5, 0.01], [0.34, -2.19, 0.03], [0.02, 0.03, -2.15]]}, {"site": "N2", "mean": -2.9, "tensor": [[-2.56, 0.44, 0.49], [0.44, -2.54, -0.5], [0.52, -0.55, -3.6]]}, {"site": "F", "mean": -1.4, "tensor": [[-1.45, -0.09, 0], [0.09, -1.45, 0], [0, 0, -1.29]]}], "infrared_active_frequencies_cm-1": [93, 100, 108, 111, 129, 154, 165, 165, 167, 200, 210, 214, 235, 236, 254, 258, 285, 311, 317, 368, 385, 420, 452, 474, 476, 484, 501, 506, 527, 535, 639, 661, 674, 689, 942, 950, 976, 976, 1045, 1109], "permittivity_that_each_adds": [0.06, 0.0, 0.01, 0.04, 0.37, 1.06, 0.02, 0.89, 0.0, 0.2, 1.67, 0.01, 0.04, 0.21, 0.22, 0.04, 0.04, 0.02, 0.01, 0.02, 0.0, 0.03, 0.0, 0.01, 0.67, 0.59, 0.07, 0.0, 0.57, 0.0, 0.01, 0.02, 0.0, 0.02, 0.0, 0.53, 0.0, 0.29, 0.02, 0.01], "other_optical_frequencies_cm-1": [77, 88, 124, 128, 140, 143, 146, 153, 173, 173, 197, 242, 246, 264, 267, 296, 303, 320, 350, 373, 404, 413, 415, 420, 491, 501, 547, 622, 640, 650, 654, 695, 941, 949, 976, 1061, 1084, 1124], "highest_polar_longitudinal_frequency_cm-1": 1116}, "ground_state": {"method": "r²SCAN", "program": "dft", "energy_above_hull_meV_per_atom": 0, "magnetic_order": "none"}, "notes_on_the_results": {"notes": ["Of the 7.78 that the ions add to the mean permittivity, 1.67 comes from the vibration at 210 cm⁻¹ (kinetic energy 56% Sr, 26% N and 17% Si), 1.06 from that at 154 cm⁻¹ (55% Sr and 24% N) and 0.89 from that at 165 cm⁻¹ (63% Sr, 19% N and 10% F). The lowest vibration that adds 0.1 or more is at 129 cm⁻¹ (81% Sr), and adds 0.37. The polar vibrations' mean frequency, weighted by what each adds and taken over inverse squares, is 216 cm⁻¹.", "The lowest optical vibration's kinetic energy is 90% Sr, and the highest one's 86% N and 13% Si."]}, "run_times": {"this_property": ["r²SCAN DFPT Γ-point phonons, permittivity and Born charges with their ground state (36 atoms, 45 k-points, further k-points of its own for the field's response): 2.8 min on 16 vCPUs (Intel Xeon)."]}}